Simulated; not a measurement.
{"formula": "Y6GaSb2", "space_group": "P-62m", "property": "magnetic ground state among collinear orders", "method": {"name": "r²SCAN+rVV10", "program": "dft", "known_error": "On metals with no moment on V to Ni or in an f shell in our tests, it told rightly whether a magnet has a net moment or is an antiferromagnet in 4 of 7, gave moments to 7 of 18 that have no magnetic order, and made weak magnets' moments several times too large. Its competing phases and elements may have used any of our builds. Put on one zero, their energies agreed within 0.13 meV per atom in nine of ten, but about one magnetic run in fifty ended in another state."}, "notes": ["The moments are spins alone, and a site's is that within a sphere whose radius is about 0.4 of its atom's shortest bond.", "A label such as Y1 counts that element's sites, in the structure's order.", "The values with spin–orbit coupling rest on a further run, with no atom moved and the spins started along c. All the others leave it out.", "r²SCAN+rVV10 can give a metal moments that are too large, or that the real one lacks, and can choose the wrong order."], "caution": "Some of these results are doubtful; see the notes after them.", "values": {"magnetic_order": "ferromagnetic", "kind_of_order_is_decided_in_this_method": true, "net_moment_μB_per_formula_unit": 5.93, "magnetisation_T": 0.28, "site_moments_μB": {"Y1": 0.5, "Y2": 0.37, "Ga": -0.1}, "spin_polarisation_at_fermi_level_percent": -58, "with_spin_orbit": {"sizes_of_spin_moments_μB": {"Y": {"from": 0.36, "to": 0.5}}, "net_spin_moment_μB_per_formula_unit": 5.9}, "without_it_on_the_same_k_points": {"sizes_of_spin_moments_μB": {"Y": {"from": 0.36, "to": 0.5}}, "net_spin_moment_μB_per_formula_unit": 5.9}, "list_of_orders": [{"order": "parallel spins", "energy_meV_per_magnetic_atom": 0}, {"order": "spins opposed in 2/3 of the Y1–Y2 pairs at 3.57 Å, none at 3.62 Å, 2/3 of the Y1–Y1 pairs at 4.27 Å and none of the Y2–Y2 pairs at 4.34 Å (0.2 to 0.5 μB on Y)", "energy_meV_per_magnetic_atom": 19.1}, {"order": "spins opposed in none of the Y1–Y2 pairs at 3.57 Å, 1/4 at 3.62 Å, 1/3 of the Y1–Y1 pairs at 4.27 Å and none of the Y2–Y2 pairs at 4.34 Å (0.2 to 0.4 μB on only 5/6 of the Y)", "energy_meV_per_magnetic_atom": 24}]}, "structure": {"cell": {"a": 8.138, "c": 4.34}, "sites": [["Y", "3f", 0.408, 0, 0], ["Y", "3g", 0.7565, 0, 0.5], ["Ga", "1a", 0, 0, 0], ["Sb", "2d", "1/3", "2/3", 0.5]], "relaxed_in": "r²SCAN+rVV10", "starting_structure": "a calculated one from the Alexandria database"}, "ground_state": {"method": "r²SCAN+rVV10", "program": "dft", "energy_above_hull_meV_per_atom": 0}, "notes_on_the_results": {"notes": ["By their coarse meshes of k-points, the list's energies can be several meV off.", "The polarisation is averaged over about 0.1 eV, and is negative since it favours the minority spin.", "This is the lowest state found from 11 collinear starts. The list's distances and energies, per Y, are from rougher runs with fewer k-points, on the structure relaxed from parallel spins. With the two compared states relaxed and with the full k-points, the best other state lies 15.8 meV per Y higher. The list leaves out further states, from +29 up."]}}